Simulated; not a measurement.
{"property": "how strain changes a point defect's energies", "host": "L1₂ Al3Sc", "formula": "Al3Sc", "defect": "Zn on a site of Al", "symbol": "Zn_Al", "method": "Plane-wave PAW DFT, in a supercell of 108 sites with 6×6×6 k-points, Methfessel–Paxton smearing of 0.2 eV and the defect's own symmetry, at 0 K and without vibrations, dispersion or spin–orbit coupling. It started on that site and was rattled and relaxed, and no other site was searched. PBEsol relaxed the atoms to 0.005 eV/Å without strain, and to 0.01 at each strain of the series. r²SCAN and RPBE each moved the atoms again, without strain. Each method has its own lattice and elastic constants, and its cutoff's middle is 390 eV in PBEsol, 450 eV in r²SCAN and 390 eV in RPBE. Each relaxed cell was searched for lower electronic states of that symmetry. A strained one starts from the unstrained structure and magnetic order, so another form may come lower under strain. Dipoles come from the stress less the perfect supercell's, averaged over the defect's own symmetry.", "known_error": "On about 4×4×4 k-points the main method (PBEsol, or RPBE in Fe, Co and Ni) missed 63 measured volumes of solutes and vacancies in elemental metals by just over 25% of their mean size on average, with every clear sign right, which narrowly fails a mark that was set beforehand. It was worst in iron and for both vacancies that were checked, whose contractions came out about twice the measured ones. No compound was checked. The series' departures from straight lines depend on the k-mesh, and are unsure.", "definitions": "Strain and stress are positive in tension. The conventional cell's a lies along x and its b in the plane of x and y, and tensors are listed as xx, yy, zz, yz, xz and xy. The elastic dipole is minus the formation energy's slope in the strain, with the atoms' chemical potentials fixed. The relaxation volume is that energy's slope in the pressure, where 1 Å³ is 6.24 meV/GPa. It's the crystal's change of volume at a fixed number of sites. An atom's listed neighbours are only its nearest, and may leave out bonds that are over about a tenth longer. Under biaxial strain the crystal is a film on the named plane with a free face, and under uniaxial stress a bar along the named direction with free sides, both by linear elasticity. Slopes are for the printed orientation under each equivalent plane or direction. The series takes at each sign the one that lowers the energy most, as if the defect could turn.", "notes": [], "host_crystal": {"space_group": "Pm-3m", "a_b_c_Å": {"PBEsol": [4.071, 4.071, 4.071], "r²SCAN": [4.086, 4.086, 4.086], "RPBE": [4.138, 4.138, 4.138]}, "volume_per_atom_Å3": {"PBEsol": 16.87, "r²SCAN": 17.06, "RPBE": 17.71}, "bulk_modulus_GPa": {"PBEsol": 92, "r²SCAN": 94, "RPBE": 83}, "elastic_constants_in_PBEsol_GPa": {"C11": 192, "C12": 42, "C44": 78}}, "structure_in_PBEsol": {"point_group_within_0.04_Å": "4/mmm", "in_words": "One Zn has 8 Al at 2.85 Å and 4 Sc at 2.89 Å, and lies on a site of Al, which in the perfect crystal has 12 neighbours at a mean 2.88 Å.", "nearest_atoms_Å": ["Zn 0.00 0.00 0.00", "Al 2.02 -2.02 0.00", "Al 2.02 0.00 -2.02", "Al 2.02 0.00 2.02", "Al -2.02 -2.02 0.00", "Al -2.02 0.00 -2.02", "Al 2.02 2.02 0.00", "Al -2.02 0.00 2.02", "Al -2.02 2.02 0.00", "Sc 0.00 -2.04 -2.04", "Sc 0.00 -2.04 2.04", "Sc 0.00 2.04 -2.04", "Sc 0.00 2.04 2.04"]}, "Bader_charges_and_volumes_in_PBEsol": "Zn -0.78 e and 18.9 Å³; the perfect host's Al -0.36 e and 18.4 Å³; the perfect host's Sc +1.09 e and 12.2 Å³", "elastic_dipole_eV": {"PBEsol": [-1.3, -0.7, -0.7, 0.0, 0.0, 0.0], "r²SCAN": [-1.0, -0.5, -0.5, 0.0, 0.0, 0.0], "RPBE": [-0.6, -0.2, -0.2, 0.0, 0.0, 0.0]}, "relaxation_volume_Å3": {"PBEsol": -1.5, "r²SCAN": -1.2, "RPBE": -0.7}, "slopes_of_the_formation_energy": {"meV_per_%_of_biaxial_strain": {"(0 0 1), (0 1 0)": {"PBEsol": 16, "r²SCAN": 13, "RPBE": 8}, "(1 0 0)": {"PBEsol": 8, "r²SCAN": 6, "RPBE": 2}}, "meV_per_%_of_strain_under_uniaxial_stress": {"[1 0 0]": {"PBEsol": 10, "r²SCAN": 8, "RPBE": 5}, "[0 1 0], [0 0 1]": {"PBEsol": 3, "r²SCAN": 3, "RPBE": 1}}}, "agreement_of_the_methods": "Each of the defect's volumes and slopes has 3 methods. Of the 4 that aren't close to zero, they agree on every sign, and their range is a median 54% of the largest size.", "series_in_PBEsol": {"hydrostatic_pressure": {"volume_change_%": [-1.5, 0.0, 1.5], "pressure_GPa": [1.42, 0.0, -1.33], "defect": {"change_in_formation_energy_meV": [-13, 0, 13], "mean_distance_from_Zn_to_its_8_nearest_Al_Å": [2.841, 2.855, 2.87]}}, "biaxial_strain_on_(0 0 1)_unless_another_is_named": {"strain_%": [-2.0, -1.0, 0.0, 1.0, 2.0], "stress_GPa": [-4.75, -2.26, 0.0, 2.05, 3.88], "volume_change_per_unit_strain": 1.56, "defect": {"plane": ["(0 0 1)", "(0 0 1)", null, "(1 0 0)", "(1 0 0)"], "change_in_formation_energy_meV": [-35, -17, 0, 9, 18], "mean_distance_from_Zn_to_its_8_nearest_Al_Å": [2.817, 2.836, 2.855, 2.863, 2.869]}}, "uniaxial_stress_along_[1 0 0]_unless_another_is_named": {"strain_%": [-1.0, 0.0, 1.0], "stress_GPa": [-1.79, 0.0, 1.74], "volume_change_per_unit_strain": 0.64, "defect": {"direction": ["[1 0 0]", null, "[0 1 0]"], "change_in_formation_energy_meV": [-10, 0, 4], "mean_distance_from_Zn_to_its_8_nearest_Al_Å": [2.844, 2.855, 2.859]}}}, "run_times": ["PBEsol relaxation, in the DFT code (108 atoms): 15 s on 32 vCPUs (AMD EPYC).", "PBEsol relaxation and search for lower states of the perfect supercell, in the DFT code (108 atoms): 32 s on 32 vCPUs (AMD EPYC).", "PBEsol relaxation and search for lower states, in the DFT code (108 atoms): 132 s on 32 vCPUs (Intel Xeon).", "PBEsol relaxations and searches for lower states under strain of the perfect supercell, in the DFT code, 5 runs (108 atoms): 64 to 221 s each on 32 vCPUs (AMD EPYC).", "PBEsol relaxations and searches for lower states under strain, in the DFT code, 3 runs (108 atoms): 217 to 333 s each on 32 vCPUs (AMD EPYC).", "r²SCAN relaxation and search for lower states of the perfect supercell, in the DFT code (108 atoms): 53 s on 32 vCPUs (AMD EPYC).", "r²SCAN relaxation and search for lower states, in the DFT code (108 atoms): 206 s on 32 vCPUs (Intel Xeon).", "RPBE relaxation and search for lower states of the perfect supercell, in the DFT code (108 atoms): 46 s on 32 vCPUs (AMD EPYC).", "RPBE relaxation and search for lower states, in the DFT code (108 atoms): 148 s on 32 vCPUs (AMD EPYC)."]}